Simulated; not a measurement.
{"formula": "Cs3Cd2Br7", "space_group": "I4/mmm", "property": "Bader charges", "method": {"name": "r²SCAN+rVV10, with Bader's analysis of the density", "program": "our DFT code", "known_error": "In our tests on over 100 crystals, our DFT code's and VASP's mean charges of an element differed by 0.01 e in the median, and by about 0.3 e at most, in perchlorates, where our DFT code's match a calculation with all the electrons."}, "notes": ["Sites are numbered by element in the order of the structure's list, and are given only where an element's atoms differ by 0.05 e or more.", "A Bader charge is not an oxidation state: in a salt it's usually smaller, and in an alloy it also counts how the atoms share the space.", "Our own script averages the atoms' charges, and gives any maximum of the density on a bond between two like atoms of a non-metal or metalloid to those atoms.", "The remaining notes are on the crystal's structure and ground state.", "The gap of a halide in r²SCAN+rVV10 is typically 25 to 35% too narrow, by our tests."], "structure": {"cell": {"a": 5.503, "c": 28.408}, "sites": [["Cs", "2a", 0, 0, 0], ["Cs", "4e", 0, 0, 0.1801], ["Cd", "4e", 0, 0, 0.4014], ["Br", "2b", 0, 0, 0.5], ["Br", "4e", 0, 0, 0.306], ["Br", "8g", 0, 0.5, 0.0934]], "relaxed_in": "r²SCAN+rVV10", "starting_structure": "a calculated one from the Alexandria database"}, "values": {"mean_charges_e": {"Cs": 0.86, "Cd": 1.09, "Br": -0.68}, "charges_of_unlike_sites_e": {"Br1": -0.66, "Br2": -0.72, "Br3": -0.67}, "mean_basin_volumes_Å3": {"Cs": 39.1, "Cd": 16.6, "Br": 38.3}}, "ground_state": {"method": "r²SCAN+rVV10", "program": "our DFT code", "energy_above_hull_meV_per_atom": 7, "magnetic_order": "none"}, "notes_on_the_results": {"notes": ["The basins leave out 3% of the cell, where the density is under 0.001 electrons per bohr³."]}, "run_times": {"this_property": ["Our DFT code, r²SCAN+rVV10 single point with Bader charges (12 atoms, 100 k-points): 39 s on 4 vCPUs (Intel Xeon)."]}}